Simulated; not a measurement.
{"property": "adsorption energy", "adsorbate": "C2H4", "adsorbate_name": "ethylene", "adsorbate_formula": "C2H4", "surface": "bare monoclinic HfO₂(001)", "series": ["Adsorption of C2H4 on monoclinic HfO₂(001), changing how the surface is ended"], "definition": "The energy of the slab with one adsorbate, less those of the relaxed clean slab and the free adsorbate, so that a negative one means binding. It has no zero-point, thermal or spin–orbit term.", "method": "Plane-wave PAW DFT, with a dipole correction and Gaussian smearing of 0.01 eV, extrapolated to none. r²SCAN+rVV10 relaxed the slabs at a cutoff of 570 eV with the Γ point. rev-vdW-DF2, RPBE-D3, HSE06-D3 and ωB97M-V are self-consistent single points on those structures, at 510 eV (570 for ωB97M-V). D3 is the dftd3 library's, with zero damping for RPBE and Becke–Johnson damping for HSE06. The free adsorbate is in a box, at Γ. The DFT code's cutoffs are the middle of a smooth edge, and its single points have its search for lower electronic states. The slab's runs have no spin, and that with the adsorbate was tested for a magnetic state.", "slab": "The slab was cut from the bulk crystal, with 4 trilayers, of which the lowest is held. Its back is bare and relaxed. Its cell has 64 O and 32 Hf, and one adsorbate on one side, which is 0.95 per nm².", "search": "The learned potential PET-MAD with D3 proposed poses from 80 starts and 48 further moves. DFT took a few steps in 7 trials, and went on to relax 4. The search was for the whole molecule, and didn't look for its reactions, whose products may lie much lower. Starts were put in contact, so a barrier may lie between the gas and a structure here.", "known_errors": "Against 25 measured energies of small molecules on bare MgO, TiO₂ and ZnO, r²SCAN+rVV10 passed our check. It missed them by 0.12 eV on average (20% of their mean), always binding too strongly, and changes between like cases by 0.08 eV (23%). The other methods' errors in the energies were 9% in rev-vdW-DF2, 17% in RPBE-D3, 24% in HSE06-D3 and 19% in ωB97M-V. In 76 adsorptions of molecules on silicon and, less often, its oxide and nitride, mostly weak ones, the mean differences from our values corrected to CCSD(T) were 8% (0.05 eV) for r²SCAN+rVV10, 10% for rev-vdW-DF2, 12% for ωB97M-V, 15% for RPBE-D3 and 17% for HSE06-D3. In 70 random cases, two searches that were at least as thorough as this one differed by over 0.05 eV in five (by up to 1.2 eV, or about 50%), and in a sixth only one of them found a minimum with the molecule whole. So a lower structure is missed in a few per cent or more. In 25 cases, 1.3 to 2 times the area moved the energy by 0.02 eV on average (1%), and 0.19 at most. In 27 cases on nine crystalline faces, a slab half as thick again moved it by 0.01 eV on average (1%) and 0.08 at most, but on rutile TiO₂(110) the thickness moved it by up to 0.3 eV (12%).", "notes": ["The energies here count from a higher, metastable form."], "adsorption_energy_eV": {"r²SCAN+rVV10": -1.24, "rev-vdW-DF2": -0.93, "RPBE-D3": -0.76, "HSE06-D3": -1.42, "ωB97M-V": -1.28}, "agreement": "The 5 functionals agree on the sign. They span 0.66 eV, or 53% of r²SCAN+rVV10's value.", "in_r²SCAN+rVV10": {"geometry": {"about": "A bond here is a distance within 0.4 Å of the sum of two covalent radii, or 0.3 Å with H.", "binding": "1 of its C is bonded to 1 Hf of the surface; 1 of its C is bonded to 1 O of the surface. Within the slab 1 Hf–O bond opened and 1 Hf–O bond formed.", "bonds_to_the_surface": {"adsorbate C (which had bonds to 1 C and 2 H) to surface Hf (which had bonds to 5 O)": {"ang": [2.28], "bond_index_ICOBI": [0.7]}, "adsorbate C (which had bonds to 1 C and 2 H) to surface O (which had bonds to 2 Hf)": {"ang": [1.46], "bond_index_ICOBI": [0.89]}}, "height_of_its_lowest_C_over_the_outermost_O_ang": 0.92, "its_most_changed_bonds_free_and_adsorbed_ang": {"C–C": [[1.325, 1.522]], "C–H": [[1.084, 1.105], [1.083, 1.103], [1.084, 1.095], [1.083, 1.09]]}, "largest_move_in_the_slab_but_for_H_ang": {"O": 1.74}, "shortest_distance_to_its_periodic_images_ang": 7.93}, "parts_of_the_energy_eV": {"straining_the_slab": 1.32, "straining_the_adsorbate": 3.58, "joining_the_two_in_those_shapes": -6.14}, "rVV10's_term_within_the_whole_eV": -0.26, "bader_charges_e": {"net_on_the_adsorbate's_atoms": -0.03, "at_its_closest_bonds_before_and_after": {"surface Hf (which had bonds to 5 O)": [2.65, 2.56], "adsorbate C (which had bonds to 1 C and 2 H)": [-0.03, -0.52], "surface O (which had bonds to 2 Hf)": [-1.32, -1.26]}}, "dipole_of_the_free_adsorbate_debye": 0.0, "shift_of_the_vacuum_level_on_adsorption_eV": -0.14, "vibrations": {"about": "Harmonic and unscaled. The slab is fixed but for atoms bonded to the adsorbate (unless 6.5 or more times as heavy as their partner), so some modes are partly the slab's. The zero-point change is with all of it fixed. The adsorbed list has only modes with over 12% of their kinetic energy on the adsorbate. Modes against the surface are rough, and those under 100 cm⁻¹ aren't listed.", "free_per_cm": [3224, 3194, 3133, 3119, 1683, 1470, 1380, 1245, 1078, 973, 967, 831], "adsorbed_per_cm": [3081, 2998, 2972, 2925, 1505, 1418, 1394, 1306, 1195, 1119, 1002, 920, 892, 579, 471, 389, 366, 271, 192, 178, 133], "change_of_zero_point_energy_on_adsorption_eV": 0.1}, "other_relaxed_structures": [{"binding": "1 of its C is bonded to 1 Hf of the surface; 1 of its C is bonded to 1 O of the surface. Within the slab 1 Hf–O bond opened and 1 Hf–O bond formed.", "closest_bonds": ["adsorbate C (which had bonds to 1 C and 2 H) to surface Hf (which had bonds to 5 O), 2.25 Å", "adsorbate C (which had bonds to 1 C and 2 H) to surface O (which had bonds to 2 Hf), 1.46 Å"], "energy_from_the_same_zero_eV": -1.14}, {"binding": "2 of its C are each bonded to 1 Hf of the surface. Within the slab 1 Hf–O bond opened and 1 Hf–O bond formed.", "closest_bonds": ["adsorbate C (which had bonds to 1 C and 2 H) to surface Hf (which had bonds to 5 O), 2.65 Å", "adsorbate C (which had bonds to 1 C and 2 H) to surface Hf (which had bonds to 5 O), 2.81 Å"], "energy_from_the_same_zero_eV": -1.05}], "structure": {"about": "In Å, from the slab's nearest atom, with z along the outward normal.", "cell_ang": [[10.179, 0.0, 0.0], [0.0, 10.368, 0.0], [0.0, 0.0, 31.0]], "adsorbate": ["C -2.33 0.24 0.83", "C -0.84 0.31 1.15", "H -2.63 -0.82 0.72", "H -2.85 0.55 1.75", "H -0.56 1.31 1.48", "H -0.55 -0.40 1.93"], "nearest_atoms_of_the_slab": ["O 0.00 0.00 0.00", "Hf -3.43 1.40 -0.78", "O 0.60 2.73 0.00", "O -4.55 -2.64 0.01", "O -1.96 -2.53 -1.50", "O -4.08 -0.18 -1.92", "Hf -0.16 -1.66 -1.22", "Hf 1.65 1.20 -0.85", "O -4.64 2.62 0.07", "O -2.08 2.56 -1.58", "O 0.76 -2.98 -0.04", "Hf -3.29 -3.87 -0.89", "Hf -5.66 -1.33 -1.11", "Hf -0.62 3.88 -1.08", "O -1.27 -0.53 -2.84"]}}, "orbital_levels_from_the_vacuum_eV": {"about": "A thin slab's edges differ from a thick crystal's, and may be those of either face. An empty level within 1.2 eV of the vacuum is left out.", "r²SCAN+rVV10": {"clean_slab_over_the_whole_zone": {"highest_filled": -7.39, "lowest_empty": -3.16}, "free_adsorbate": {"highest_filled": -6.95}, "with_the_adsorbate_on_the_mesh": {"highest_filled": -6.58, "lowest_empty": -3.01, "shares_of_those_on_the_adsorbate": [0.75, 0.0]}}, "HSE06": {"clean_slab_over_the_whole_zone": {"highest_filled": -8.09, "lowest_empty": -2.76}, "free_adsorbate": {"highest_filled": -7.51}, "with_the_adsorbate_on_the_mesh": {"highest_filled": -7.18, "lowest_empty": -2.63, "shares_of_those_on_the_adsorbate": [0.76, 0.0]}}}, "runs_below": "They are those on the slab with its adsorbate, and any that ran out of memory. The references' had like inputs, and are left out with their warnings. The first steps were stopped after six on purpose, which the DFT code can call a failure.", "run_times": ["search for poses with the learned potential PET-MAD-S 1.6.0 and D3 (102 atoms): 1,275 s on 16 vCPUs (AMD EPYC).", "r²SCAN+rVV10 first steps from several poses in the DFT code, 2 runs (102 atoms): 283 to 538 s each on 8 vCPUs (AMD EPYC, Intel Xeon).", "r²SCAN+rVV10 relaxation, 4 runs (102 atoms): 147 to 234 s each on 8 vCPUs (AMD EPYC, Intel Xeon).", "r²SCAN+rVV10 forces at displaced structures, for vibrations, in the DFT code (102 atoms): 2,144 s on 8 vCPUs (Intel Xeon).", "r²SCAN+rVV10 single point, 3 runs (102 atoms): 186 to 773 s each on 8 vCPUs (AMD EPYC, Intel Xeon).", "rev-vdW-DF2 and RPBE single points (102 atoms): 40 s on 8 vCPUs (AMD EPYC).", "HSE06 single point (102 atoms): 516 s on 8 vCPUs (AMD EPYC).", "ωB97M-V single point (102 atoms): 2,206 s on 8 vCPUs (Intel Xeon)."]}